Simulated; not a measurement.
{"material": "amorphous SiO₂/largely crystalline HfO₂ with an oxide layer of 50% Sc and 50% Zr", "family": "dipole layers between amorphous silica and largely crystalline hafnia", "design": {"dopant": "Sc", "codopant": "Zr", "share": 50}, "added_cations_1e14_per_cm2": {"Sc": 3.63, "Zr": 3.63}, "method": "Learned potentials made this structure. NEP89 quenched the two films, and PET-MAD relaxed them, and then, with every mass set to 25 u, melted the middle of the stack at 5000 K, held it at 3200 K for 4.5 ps, cooled it to 1400 K in 9 ps and then to 100 K, and relaxed it. r²SCAN at 500 eV (PAW, Γ point, dipole correction) then relaxed it for up to 12 steps, towards 0.12 eV/Å. Atoms tagged 0 stayed where the potentials put them, and those tagged 2 moved as one body. The undoped stacks' and crystalline oxides' values were calculated beforehand in the DFT code, with the same PAW files. A threshold shift is the vacuum step of a blank, which is the same stack with a layer of HfO₂, less this stack's.", "check_against_measurements": "This method missed its check: for six elements, differences between mean shifts were 0.32 V off, where 0.25 was allowed and predicting no change gives 0.44. That supports a large change's direction, and not its size. The other quantities are unchecked. Measured with Sc alone, in other stacks: −0.05 V for a whole film of its oxide, with fixed charge taken out (Adachi et al., ECS Transactions 11(4), 157, 2007). No measured shift was compared for Zr.", "limits": "There is no silicon channel, gate metal or fixed charge, and the layer was put at the interface by hand. The potentials have no explicit long-range electrostatics. PET-MAD's energies favour large dipoles more than r²SCAN's do, so it probably exaggerates differences between layers. The slab's free faces can set its gap. The melt's height is fixed by an assumed volume for each oxide, which the added thickness mostly repeats.", "note": "This is one small glass. Its step scatters from glass to glass by 0.6 to 1.2 V, depending on the layer, so only the mean of many is a prediction. A state's shares are as the DFT code divides it among the atoms, and another division would give other shares.", "zero_of_the_shifts": "The blank only adds HfO₂ to HfO₂, which should shift nothing, yet its vacuum step lies 0.26 ± 0.05 V from that of the stack with no layer, for an unknown cause. So the zero of these shifts is unsure by about that much, and those from the blank were mostly more negative than the measured ones. This layer's mean shift is negative from the blank and positive from the stack with no layer, so the calculation doesn't show which way it moves a threshold.", "threshold_shift_of_all_cells_V": {"mean": -0.01, "standard_error": 0.059, "cells": 127, "mean_from_the_stack_with_no_layer": 0.251}, "r2SCAN": {"vacuum_step_hafnia_less_silica_eV": -1.231, "slab_gap_eV": 4.319, "highest_filled_state_shares": {"O": 0.95, "Si": 0.0, "Hf": 0.05, "Sc": 0.0, "Zr": 0.0}, "lowest_empty_state_shares": {"O": 0.37, "Si": 0.01, "Hf": 0.18, "Sc": 0.36, "Zr": 0.08}, "threshold_shift_V": -0.157, "largest_force_left_eV_per_angstrom": 0.105, "dopants": {"Sc": {"effective_coordination_number": 4.97, "oxygen_bond_angstrom": 2.07, "share_of_its_oxygens_on_Si": 0.24, "share_of_its_oxygens_on_Hf": 0.71}, "Zr": {"effective_coordination_number": 4.78, "oxygen_bond_angstrom": 2.05, "share_of_its_oxygens_on_Si": 0.39, "share_of_its_oxygens_on_Hf": 0.5}}, "Si_O_Si_bridges": 43, "oxygens_on_one_Si": 10, "O_O_bonds": 0}, "structure_from_the_learned_potentials": {"cell_angstrom": [10.5, 10.5, 29.0], "elements": "O O O Si O O Si Si O O O O O O Si O O Si Si O O O Si O O Si Si Si Si O O O Si Si O O O O O O O O O Si O Si O O O O O O Si Si Si O Si O Si O Si O O Si O Si Si O O O O O O O Hf O O O Hf O O O Hf O O O O Hf Hf Hf O Hf Hf Hf O Hf Hf O Hf O Hf Hf O O O Hf Hf O O O O O Hf O O O Hf O O O Hf Hf O Hf O Hf Hf O O O O O O O O O Hf O O O O O O O O Sc Zr Sc Zr O O O O O O O O O Sc Zr O O O Sc O Zr", "tags": "0010101110110011100001100000111101010111100011001100110001111111000011002121222112111212221121211121112122122111121222122221211111122211222212121111111111111111111111", "positions_angstrom": [[1.993, 1.491, 8.833], [4.124, 2.274, 7.436], [4.404, 6.88, 13.286], [9.264, 4.665, 5.912], [8.63, 9.696, 10.394], [5.684, 2.677, 5.405], [5.577, 10.47, 9.276], [4.594, 5.812, 12.116], [6.96, 0.935, 9.556], [8.797, 4.752, 7.467], [8.042, 6.876, 14.346], [1.168, 5.691, 9.538], [2.145, 7.383, 7.896], [10.11, 0.345, 8.589], [7.091, 5.868, 10.339], [9.824, 8.166, 12.636], [3.52, 3.073, 9.88], [0.971, 0.713, 7.826], [4.201, 2.12, 5.831], [4.209, 0.537, 5.468], [8.827, 8.846, 5.922], [5.389, 4.552, 12.914], [8.489, 0.22, 9.154], [0.707, 1.694, 6.543], [6.186, 9.282, 5.901], [2.077, 8.446, 6.664], [9.853, 7.606, 6.232], [4.667, 9.713, 6.289], [5.757, 3.018, 12.413], [4.765, 10.026, 13.526], [8.138, 5.099, 11.334], [6.806, 4.88, 9.07], [0.854, 7.152, 8.861], [8.31, 3.484, 11.166], [7.365, 2.613, 7.536], [5.667, 6.221, 10.993], [4.688, 10.034, 7.878], [4.415, 0.641, 10.162], [0.914, 6.253, 12.085], [0.711, 8.105, 10.222], [1.162, 3.75, 11.342], [10.065, 7.369, 7.858], [2.804, 2.816, 5.258], [7.881, 3.848, 8.453], [4.373, 2.222, 12.236], [9.84, 10.391, 14.659], [1.689, 9.894, 7.268], [1.978, 3.761, 7.534], [9.206, 2.732, 12.208], [7.799, 7.253, 9.946], [3.549, 8.567, 5.988], [7.71, 10.076, 7.925], [3.513, 1.742, 10.892], [1.625, 5.231, 11.052], [2.926, 2.761, 8.403], [8.186, 3.61, 5.239], [1.425, 3.113, 6.149], [6.004, 9.099, 10.042], [8.41, 8.138, 13.433], [8.462, 9.472, 14.451], [7.412, 8.644, 10.696], [10.375, 0.484, 13.295], [6.741, 2.995, 11.188], [0.726, 7.853, 11.876], [9.304, 6.249, 5.495], [7.235, 2.443, 5.913], [7.643, 9.903, 6.314], [7.726, 0.898, 5.623], [8.776, 3.174, 9.63], [3.24, 5.396, 11.373], [0.268, 4.088, 5.579], [0.856, 7.983, 5.68], [8.256, 4.862, 23.709], [6.262, 7.021, 18.623], [1.712, 3.109, 23.333], [6.008, 5.319, 16.509], [8.254, 1.363, 23.704], [0.24, 10.11, 21.947], [9.627, 8.359, 22.234], [4.226, 1.334, 20.058], [6.271, 8.37, 16.24], [0.238, 3.111, 21.945], [4.837, 8.412, 17.667], [1.112, 9.955, 18.189], [1.455, 8.377, 20.048], [2.963, 10.117, 21.749], [0.936, 6.851, 18.136], [1.712, 10.11, 23.335], [1.713, 6.609, 23.328], [6.963, 6.61, 23.336], [4.166, 3.169, 18.066], [2.924, 3.1, 19.689], [4.378, 8.362, 22.231], [2.602, 10.007, 19.714], [3.007, 8.362, 23.701], [5.257, 1.204, 18.237], [7.908, 6.451, 19.647], [3.998, 8.39, 19.879], [6.959, 3.109, 23.333], [6.891, 2.133, 18.616], [8.207, 3.129, 19.644], [0.067, 5.033, 18.15], [0.564, 1.361, 23.761], [6.41, 2.378, 13.744], [3.007, 4.859, 23.699], [9.626, 1.36, 22.233], [0.009, 1.249, 18.443], [5.815, 8.364, 23.761], [5.488, 3.109, 21.943], [9.093, 10.365, 18.127], [6.237, 9.892, 18.312], [9.475, 1.633, 20.143], [4.859, 1.212, 14.562], [2.965, 6.612, 21.745], [6.789, 4.681, 19.598], [5.491, 6.612, 21.946], [4.374, 1.359, 22.233], [0.566, 4.863, 23.759], [9.177, 8.05, 19.948], [8.214, 10.11, 21.75], [6.962, 10.11, 23.333], [9.624, 4.86, 22.234], [8.257, 8.36, 23.707], [5.224, 5.131, 18.361], [0.566, 8.357, 23.759], [2.533, 6.714, 19.623], [10.185, 8.49, 18.328], [5.901, 0.859, 16.208], [1.668, 1.485, 19.653], [1.634, 4.652, 19.393], [9.395, 4.873, 20.062], [8.213, 6.61, 21.751], [0.241, 6.61, 21.939], [5.814, 4.86, 23.758], [3.675, 10.222, 17.939], [0.856, 2.95, 14.295], [4.378, 4.86, 22.229], [5.812, 1.36, 23.759], [2.96, 3.106, 21.746], [3.005, 1.362, 23.709], [4.062, 4.919, 20.113], [8.21, 3.114, 21.749], [8.785, 5.988, 17.858], [5.493, 10.111, 21.94], [2.168, 1.215, 11.551], [6.164, 4.128, 14.958], [9.77, 3.044, 15.698], [2.119, 10.249, 16.363], [7.611, 9.963, 16.74], [3.778, 6.575, 17.998], [8.176, 4.028, 15.344], [0.77, 4.358, 16.429], [9.521, 3.081, 17.936], [0.476, 9.612, 15.493], [1.955, 8.59, 12.644], [7.281, 8.413, 12.289], [9.103, 1.037, 15.652], [3.425, 8.66, 15.876], [7.581, 6.757, 16.257], [0.635, 2.152, 12.457], [1.194, 1.775, 16.859], [4.345, 3.205, 15.194], [2.94, 1.038, 15.078], [2.363, 2.952, 15.682], [8.784, 8.282, 16.881], [3.549, 8.566, 13.848]]}, "structure_after_r2SCAN": {"cell_angstrom": [10.5, 10.5, 29.0], "elements": "O O O Si O O Si Si O O O O O O Si O O Si Si O O O Si O O Si Si Si Si O O O Si Si O O O O O O O O O Si O Si O O O O O O Si Si Si O Si O Si O Si O O Si O Si Si O O O O O O O Hf O O O Hf O O O Hf O O O O Hf Hf Hf O Hf Hf Hf O Hf Hf O Hf O Hf Hf O O O Hf Hf O O O O O Hf O O O Hf O O O Hf Hf O Hf O Hf Hf O O O O O O O O O Hf O O O O O O O O Sc Zr Sc Zr O O O O O O O O O Sc Zr O O O Sc O Zr", "tags": "0010101110110011100001100000111101010111100011001100110001111111000011002121222112111212221121211121112122122111121222122221211111122211222212121111111111111111111111", "positions_angstrom": [[1.993, 1.491, 8.833], [4.124, 2.274, 7.436], [4.352, 6.956, 13.234], [9.264, 4.665, 5.912], [8.613, 9.709, 10.395], [5.684, 2.677, 5.405], [5.558, 10.488, 9.281], [4.542, 5.884, 12.06], [6.947, 0.944, 9.547], [8.797, 4.752, 7.467], [7.915, 6.946, 14.349], [1.117, 5.688, 9.536], [2.145, 7.383, 7.896], [10.11, 0.345, 8.589], [7.065, 5.886, 10.324], [9.748, 8.175, 12.632], [3.502, 3.077, 9.884], [0.971, 0.713, 7.826], [4.201, 2.12, 5.831], [4.209, 0.537, 5.468], [8.827, 8.846, 5.922], [5.294, 4.608, 12.853], [8.48, 0.225, 9.15], [0.707, 1.694, 6.543], [6.186, 9.282, 5.901], [2.077, 8.446, 6.664], [9.853, 7.606, 6.232], [4.667, 9.713, 6.289], [5.678, 3.063, 12.41], [4.605, 10.12, 13.532], [8.07, 5.1, 11.348], [6.802, 4.886, 9.061], [0.854, 7.152, 8.861], [8.242, 3.486, 11.176], [7.365, 2.613, 7.536], [5.629, 6.269, 10.942], [4.688, 10.034, 7.878], [4.392, 0.648, 10.177], [0.868, 6.287, 12.087], [0.691, 8.112, 10.216], [1.149, 3.781, 11.389], [10.065, 7.369, 7.858], [2.804, 2.816, 5.258], [7.881, 3.848, 8.453], [4.299, 2.25, 12.243], [9.675, 10.467, 14.676], [1.689, 9.894, 7.268], [1.978, 3.761, 7.534], [9.136, 2.739, 12.224], [7.799, 7.262, 9.947], [3.549, 8.567, 5.988], [7.71, 10.076, 7.925], [3.461, 1.744, 10.891], [1.578, 5.265, 11.054], [2.926, 2.761, 8.403], [8.186, 3.61, 5.239], [1.425, 3.113, 6.149], [5.987, 9.103, 10.015], [8.327, 8.184, 13.423], [8.33, 9.536, 14.408], [7.39, 8.657, 10.681], [10.3, 0.526, 13.334], [6.678, 2.987, 11.201], [0.656, 7.881, 11.871], [9.304, 6.249, 5.495], [7.235, 2.443, 5.913], [7.643, 9.903, 6.314], [7.726, 0.898, 5.623], [8.749, 3.178, 9.649], [3.191, 5.472, 11.314], [0.268, 4.088, 5.579], [0.856, 7.983, 5.68], [7.969, 4.993, 23.677], [6.016, 7.149, 18.598], [1.425, 3.24, 23.301], [5.778, 5.445, 16.49], [7.967, 1.494, 23.672], [-0.046, 10.242, 21.916], [9.34, 8.491, 22.202], [3.973, 1.47, 20.027], [6.045, 8.492, 16.213], [-0.048, 3.243, 21.914], [4.61, 8.54, 17.636], [0.884, 10.098, 18.178], [1.204, 8.508, 20.014], [2.676, 10.248, 21.718], [0.687, 6.971, 18.102], [1.426, 10.241, 23.303], [1.426, 6.74, 23.297], [6.676, 6.741, 23.305], [3.924, 3.298, 18.024], [2.677, 3.234, 19.659], [4.092, 8.493, 22.199], [2.36, 10.142, 19.684], [2.72, 8.493, 23.669], [5.014, 1.339, 18.209], [7.664, 6.577, 19.614], [3.739, 8.525, 19.857], [6.673, 3.24, 23.302], [6.655, 2.238, 18.606], [7.968, 3.259, 19.612], [-0.177, 5.154, 18.105], [0.277, 1.492, 23.729], [6.275, 2.47, 13.784], [2.72, 4.99, 23.667], [9.34, 1.491, 22.202], [-0.225, 1.385, 18.416], [5.529, 8.495, 23.729], [5.202, 3.24, 21.911], [8.863, 10.496, 18.104], [5.996, 10.018, 18.288], [9.226, 1.764, 20.109], [4.657, 1.33, 14.523], [2.678, 6.743, 21.713], [6.539, 4.808, 19.558], [5.204, 6.743, 21.915], [4.087, 1.49, 22.202], [0.279, 4.994, 23.727], [8.934, 8.171, 19.911], [7.928, 10.242, 21.718], [6.675, 10.241, 23.301], [9.338, 4.992, 22.202], [7.97, 8.491, 23.675], [4.979, 5.266, 18.335], [0.279, 8.489, 23.728], [2.273, 6.844, 19.586], [9.957, 8.632, 18.305], [5.664, 0.991, 16.196], [1.424, 1.629, 19.625], [1.377, 4.769, 19.354], [9.142, 5.003, 20.032], [7.926, 6.741, 21.719], [-0.046, 6.741, 21.907], [5.528, 4.991, 23.726], [3.44, 10.36, 17.907], [0.69, 3.044, 14.281], [4.091, 4.991, 22.197], [5.526, 1.491, 23.728], [2.673, 3.237, 21.714], [2.719, 1.493, 23.677], [3.802, 5.047, 20.078], [7.924, 3.245, 21.717], [8.529, 6.082, 17.827], [5.206, 10.242, 21.909], [2.108, 1.226, 11.546], [5.952, 4.253, 14.943], [9.571, 3.148, 15.644], [1.914, 10.385, 16.346], [7.373, 10.082, 16.74], [3.535, 6.712, 17.976], [7.959, 4.125, 15.35], [0.542, 4.473, 16.399], [9.282, 3.197, 17.892], [0.258, 9.672, 15.564], [1.861, 8.648, 12.647], [7.211, 8.444, 12.267], [8.915, 1.134, 15.62], [3.238, 8.771, 15.863], [7.367, 6.865, 16.243], [0.569, 2.17, 12.467], [0.984, 1.891, 16.83], [4.146, 3.339, 15.147], [2.742, 1.173, 15.056], [2.17, 3.084, 15.68], [8.531, 8.399, 16.895], [3.447, 8.618, 13.848]]}, "run_times": ["melt and quench of 2 cells with the learned potential PET-MAD, 64 runs (166 atoms): 2,042 to 5,586 s each on 4 vCPUs (AMD EPYC, Intel Xeon).", "r²SCAN relaxation, 128 runs (166 atoms): 121 to 901 s each on 16 vCPUs (AMD EPYC, Intel Xeon).", "HSE06 single point, 4 runs (166 atoms): 577 to 1,641 s each on 16 vCPUs (AMD EPYC, Intel Xeon)."]}